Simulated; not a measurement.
{"formula": "WC", "space_group": "P-6m2", "property": "pair of antisites", "of": {"defect": "C and W on each other's sites", "charge": 0}, "method": {"name": "r²SCAN supercell, relaxed in a fixed cell", "program": "dft", "known_error": "It wasn't checked against measurement; in seven tests a larger cell changed it by up to 0.34 eV, and may change it by more where the two atoms aren't neighbours or leave their sites."}, "notes": ["Two nearby atoms of unlike elements, from among C and W, were exchanged in a supercell of 64 atoms that repeats every 9.6 Å, and all atoms were relaxed in the fixed cell.", "The values leave out spin–orbit coupling."], "caution": "Some of these results are doubtful; see the notes after them.", "values": {"energy_to_exchange_two_nearby_atoms_eV": 17.19}, "structure": {"cell": {"a": 2.912, "c": 2.836}, "sites": [["W", "1a", 0, 0, 0], ["C", "1d", "1/3", "2/3", 0.5]], "relaxed_in": "r²SCAN", "starting_structure": "a measured one from the Crystallography Open Database"}, "ground_state": {"method": "r²SCAN", "program": "dft", "energy_above_hull_meV_per_atom": 0, "magnetic_order": "none"}, "notes_on_the_results": {"notes": ["The cheapest pair that stays exchanged is C–W (3.65 Å), whose exchange takes 17.19 eV.", "The mean distance to the atoms that were nearest to each site goes from 2.20 to 2.51 Å with W on C's site and from 2.20 to 2.40 Å with C on W's site. The distances that shorten by 0.4 Å or more, to under 3.6 Å, are 1 C–W from 2.91 to 2.02 Å, 2 W–W from 3.65 to 2.92 Å, 2 C–W from 2.91 to 2.26 Å, 2 C–C from 2.20 to 1.46 Å, 1 C–W from 2.91 to 2.49 Å, 1 C–W from 4.06 to 3.30 Å and 4 more, which may include new bonds. Besides, 1 C and 1 W move by 0.8 to 1.1 Å.", "The defect shifts the Fermi level of so small a cell, so the energy can lie 0.5 eV above a lone defect's.", "A learned potential (PET-OMat) gave DFT its first guess, and found no other low minimum by pushing the atoms around this pair, leaving aside any in which it goes back. C–W (2.20 Å) doesn't count, since on relaxing one of the two atoms goes back to its own site. The relaxation kept any symmetry that the pair has, which may be all that stops its atoms from going back."]}, "run_times": {"this_property": ["The learned potential PET-OMat, relaxations of a supercell with an antisite pair, 2 runs (64 atoms, 1 defect position): 21 to 55 s each on 16 vCPUs.", "r²SCAN relaxation in a fixed cell, 3 runs (64 atoms, 3×3×3 k-mesh): from 2.7 min (4 steps) to 8.4 min (9 steps) on 16 vCPUs (AMD EPYC), summing to 15 min.", "r²SCAN single point, 5 runs (64 atoms): from 91 s (3×3×3 k-mesh, spin-polarised) to 13 min (6×6×6 k-mesh) on 16 vCPUs, summing to 31 min.", "r²SCAN single point, 2 runs (2 atoms): 2 s (864 k-points) and 12 s (6,912 k-points) on 4 vCPUs (AMD EPYC).", "Together these used 13 vCPU-hours.", "Its runs, timed or not, include those on the perfect crystal."]}}